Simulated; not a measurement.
{"step": "RuCl4* → RuCl3* + Cl*", "covered_by": "Si*, 12 in the cell, or 11.8 a nm²", "face": "Ru(0001)", "about": "Part of a network of reactions for the thermal atomic layer deposition of Ru on itself. The slab was cut from the crystal at rev-vdW-DF2's lattice (a = 2.711, c = 4.276 Å), and is 6.4 Å thick, with its lowest 50% of atoms held. In rev-vdW-DF2's tests of this slab with Cl, CO and an adatom, a finer k-mesh than the energies' moved an energy of adsorption by up to 0.01 eV (0.5%), a wider cell (where the site was the same) by 0.01 eV (0.6%), and more held layers by 0.07 eV (3.3%), where the percentages are of those energies' mean size.", "method": "Plane-wave PAW DFT in our DFT code. rev-vdW-DF2 made the structures and vibrations, from starts that learned potentials proposed, and r²SCAN+rVV10, optB88-vdW and RPBE are single points on those structures. optB88-vdW is close kin to rev-vdW-DF2, so their agreement shows little. RPBE has no dispersion, so it binds large fragments too weakly, to the slab and to each other. A star marks what is adsorbed. Energies are electronic, with no zero-point energy unless they say so. PET-MAD ran with D3 dispersion. The slab is Ru64, with its lowest 32 atoms held, in a cell of 1.02 nm² by 25 Å, with a dipole correction. Its k-mesh is 2×2 shifted for structures and 3×3 shifted for energies, which are extrapolated from a Gaussian smearing of 0.2 eV. Each energy had a search for lower electronic states. rev-vdW-DF2's also tested for a magnet, and the other methods have spin only where it found one. In a bond or a structure the slab's atoms are marked (s) and the layer's (l), and z is from the slab's highest atom under the layer alone. Atoms count as bonded within 1.22 times the sum of their covalent radii plus 0.1 Å, and hollows of different stacking aren't told apart. Wavenumbers are with the slab held still, so by the reduced mass the stretch of a bond to one of its atoms is too low, by up to about half where that atom is much the lighter. The layer is held still too, so the stretch of a heavy atom's bond to one of its light atoms can be several times too low. The layer serves as the surface. Its atoms stay near their places in the lowest arrangement found in which all touch the slab, and none of the slab's moves by over about 1.8 Å. Each energy is taken against that layer alone. Whatever the equation names is added to the whole layer. Whether such a layer would form, or last at a process's temperature, isn't tested here. Each reactant and product is at its lowest found, in a cell of its own with the whole layer.", "the_layer_alone_in_rev-vdW-DF2": {"copies_by_their_bonds": {"Si to 3 Ru": 12}, "contacts_of_bonding_length_between_copies": {"Si–Si": 16}}, "search": "The learned potential PET-MAD began 18 scans and 40 guesses with the bonds half made, and refined the lowest. DFT tried 2 of its lowest paths, and a lower one may exist. Moves between sites are taken to be faster than the step.", "known_errors": ["Against 15 barriers of small molecules on Ru, Rh, Ir and NiAl, derived from measurements (three are those of functionals that match molecular beams, one of them RPBE), the mean absolute error was 0.41 eV (46% of the mean size) in rev-vdW-DF2, 0.50 (55%) in r²SCAN+rVV10, 0.35 (39%) in optB88-vdW and 0.16 (18%) in RPBE. On average rev-vdW-DF2 put the 7 from the gas 0.56 eV (77%) too low, the 5 splittings on the surface 0.29 eV (31%) too low and the 3 recombinations 0.28 eV (22%) too high. In rev-vdW-DF2, 29 differences between them of over 0.2 eV (0.87 on average) were 58% off, and 86% had the right sign. So rev-vdW-DF2 missed our pass mark (0.2 eV and 25%, with differences under 50% off and 85% right in sign). RPBE met it. Trends between faces are barely tested. No measured case had a halogen, a precursor or a large ligand, or was on Mo or a silicide.", "In all 26 whole reactions that were checked against tabulated enthalpies (of metal halides, carbonyls and RuO₄), all four methods put the way from the gaseous precursor to the film too far uphill, by a mean 1.6 to 1.9 eV a molecule (47% to 57% of the mean size). Their spread doesn't show this error, and how it's shared among the steps is unknown.", "That check is of clean faces. Among spectators only two values were checked, water's binding among O on Ru and CO's barrier to burning among O on Rh (with 0.44 of a layer, against the measured 0.5), and the mean absolute error was 0.18 eV (20% of the mean size) in rev-vdW-DF2, 0.33 (37%) in r²SCAN+rVV10, 0.18 (21%) in optB88-vdW and 0.27 (30%) in RPBE. These are too few for a pass.", "A lower arrangement may exist. A fragment that is no step's reactant has seldom had such a start.", "Of 161 random states and tops on covered faces, a search twice as long from another seed found one lower by over 0.1 eV for 29 (18%), by 1.12 eV at most, and only a higher one for 25. It found one for 1 of the 2 that had none.", "In 14 random cases with no spin in the narrower cells, VASP's r²SCAN+rVV10 gave the saddles' heights over their two ends within 0.008 eV of this program's on average (1.0% of their mean size), and 0.04 eV at worst."], "outcome": "On the lowest proposed path DFT found no saddle, and its start relaxed straight to the products. The top is no stationary point: DFT relaxed it with its reacting coordinates held where PET-MAD's path was highest, and with springs on any other bond within the adsorbate that was about to part.", "top_above_the_reactants_eV": {"covered": {"rev-vdW-DF2": 0.13, "r²SCAN+rVV10": 0.09, "optB88-vdW": 0.02, "RPBE": -0.04, "range": "0.17 eV, of values near zero (0.11 eV without RPBE)"}, "clean": {"rev-vdW-DF2": 0.25, "r²SCAN+rVV10": 0.3, "optB88-vdW": 0.27, "RPBE": 0.28}}, "top_above_the_free_molecule_eV": {"covered": {"rev-vdW-DF2": -5.25, "r²SCAN+rVV10": -6.07, "optB88-vdW": -5.23, "RPBE": -3.75, "range": "2.32 eV, 46% of their mean size (0.84 eV without RPBE)", "signs": "agree"}, "clean": {"rev-vdW-DF2": -5.91, "r²SCAN+rVV10": -6.44, "optB88-vdW": -5.77, "RPBE": -3.63}}, "rates": {"about": "By transition-state theory, at kT/h over the highest in free energy of the top and the two sides, with no tunnelling, diffusion or count of equivalent paths. Where two fragments meet, a constant is per site, and is to be multiplied by both coverages. The adsorbate's atoms vibrate harmonically on a rigid slab, with imaginary modes and those under 50 cm⁻¹ raised to that, which understates the entropy of what is loosely bound. They leave out the layer's own vibrations and the entropy of its arrangements. The products apart have no energy here, so no rise to them is counted.", "°C": [200, 300, 400], "forward": {"rev-vdW-DF2_zero_point_change_to_the_top_eV": -0.03, "rev-vdW-DF2_prefactor_over_the_top_at_300_°C_per_s": "1.9e+13", "log10_rate_constant_per_s": {"rev-vdW-DF2": [12.1, 12.3, 12.5], "r²SCAN+rVV10": [12.5, 12.7, 12.8], "optB88-vdW": [13.0, 13.1, 13.1], "RPBE": [13.0, 13.1, 13.1], "range": [0.9, 0.8, 0.6], "range_without_RPBE": [0.9, 0.8, 0.6]}}, "from_the_gas": {"about": "Of an ideal gas that is trapped at every collision, and then either leaves or takes this step, on 15 sites a nm².", "collisions_per_site_and_s_at_10_Pa": [5200.0, 4700.0, 4300.0], "log10_chance_per_collision": {"rev-vdW-DF2": [0.0, 0.0, 0.0], "r²SCAN+rVV10": [0.0, 0.0, 0.0], "optB88-vdW": [0.0, 0.0, 0.0], "RPBE": [0.0, 0.0, 0.0], "range": [0.0, 0.0, 0.0], "range_without_RPBE": [0.0, 0.0, 0.0]}}}, "in_rev-vdW-DF2": {"apart": {"RuCl4*": "Ru to 1 Si; Cl to 1 Si (×4)"}, "along_the_path": {"top": {"eV_against_the_top_on_the_structures_mesh": 0.0, "parting_Ru1–Cl4_Å": 3.03, "bonded": "Ru to 2 Si; Cl to 1 Si (×4)"}, "after": {"eV_against_the_top_on_the_structures_mesh": -1.3, "parting_Ru1–Cl4_Å": 3.75, "bonded": "Ru to 2 Si; Cl to 1 Si (×4)"}}, "at_the_top": {"bonds_to_the_slab_Å": {"Ru1–Si(l)": [2.27, 2.33], "Cl2–Si(l)": [2.21], "Cl3–Si(l)": [2.65], "Cl4–Si(l)": [2.14], "Cl5–Si(l)": [2.3]}, "own_bonds_Å": {"Ru1–Cl2": 2.42, "Ru1–Cl3": 2.45, "Ru1–Cl5": 2.37}, "bader_charge_e": -2.48, "bader_charges_e": {"Ru1": -0.06, "Cl2": -0.61, "Cl3": -0.51, "Cl4": -0.7, "Cl5": -0.59}, "work_function_eV": {"the_layer_alone": 5.04, "with_it": 5.11}, "moment_of_the_cell_μB": 0.75, "wavenumbers_cm-1": "18i 48 65 75 92 103 127 151 175 206 222 235 255 265 276", "structure_Å": "Ru1 0.00 0.00 3.22; Cl2 1.88 1.50 3.47; Cl3 1.60 -1.71 3.95; Cl4 -2.18 2.08 3.51; Cl5 -1.88 -1.43 3.43; Si(l) 0.87 -1.24 1.45; Si(l) -0.33 1.07 1.24; Si(l) 2.51 1.48 1.35; Si(l) -2.69 2.51 1.47; Si(l) -2.87 -1.96 1.42"}}, "notes": ["Each method takes the free molecule at its own lowest spin, with 0 unpaired electrons in rev-vdW-DF2, but 4 in r²SCAN+rVV10. On the surface they all began from rev-vdW-DF2's spin, so one that favours another may bind it too weakly, by up to several tenths of an eV.", "Past the top further bonds part, to give RuCl2* + 2 Cl*, so the path doesn't end at the equation's products.", "Where a top lies below the reactants or the products, the barrier is only the rise to the higher of those."], "doubts": ["Some of these results are doubtful; see the notes after them."], "notes_on_the_results": {"doubts": ["On PET-MAD 14 of 112 starts of RuCl4* broke up, so it may split as it lands. Its state is only the lowest that stayed whole.", "On PET-MAD 47 of 112 starts of RuCl4* on the clean face broke up, so it may split as it lands. Its state is only the lowest that stayed whole.", "The top moves an atom of the slab or the layer by 0.87 Å, so it doesn't simply lie on the face as that was cut.", "Another path has a saddle in rev-vdW-DF2, at +0.25 eV from this top."]}, "run_times": ["a search for a fragment's layers with the learned potential PET-MAD (86 atoms): 1,168 s on 16 vCPUs (AMD EPYC).", "anneals by molecular dynamics, and relaxations with a learned potential, and not DFT (76 atoms): 113 s on one shared H100.", "relaxations with a learned potential, and not DFT (76 atoms): 2 s on one shared H100.", "rev-vdW-DF2 relaxation of a slab in our DFT code, 5 runs (76 atoms): 38 to 85 s each on 16 vCPUs (AMD EPYC).", "rev-vdW-DF2 single point on a slab in our DFT code, with a search for lower electronic states, 6 runs (76 to 81 atoms): 16 to 433 s each on 16 vCPUs (AMD EPYC, Intel Xeon).", "a search for a fragment's poses with the learned potential PET-MAD (81 atoms): 1,362 s on 16 vCPUs (AMD EPYC).", "a search for a step's saddles with the learned potential PET-MAD (81 atoms): 788 s on 16 vCPUs (AMD EPYC).", "rev-vdW-DF2 search for a saddle and its ends in our DFT code, with the learned potential PET-MAD choosing the steps (81 atoms): 3,916 s on 16 vCPUs (AMD EPYC).", "r²SCAN+rVV10 single point on a slab in our DFT code, with a search for lower electronic states, 3 runs (76 to 81 atoms): 120 to 434 s each on 16 vCPUs (AMD EPYC).", "optB88-vdW single point on a slab in our DFT code, with a search for lower electronic states, 3 runs (76 to 81 atoms): 33 to 583 s each on 16 vCPUs (AMD EPYC, Intel Xeon).", "RPBE single point on a slab in our DFT code, with a search for lower electronic states, 3 runs (76 to 81 atoms): 46 to 360 s each on 16 vCPUs (AMD EPYC, Intel Xeon).", "rev-vdW-DF2 force constants of an adsorbate by finite differences in our DFT code (81 atoms): 830 s on 16 vCPUs (AMD EPYC)."]}